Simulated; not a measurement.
{"material": "amorphous Si₀.₅Sm₀.₅O₁.₂₇N₀.₃₂ on GaN", "family": "amorphous insulators on GaN and silicon carbide", "design": {"channel": "GaN", "host": "Sm", "guest": "Si", "share": 0.5, "nitrogen": 0.2}, "what": "one periodic stack of amorphous Si₀.₅Sm₀.₅O₁.₂₇N₀.₃₂ and GaN(0001), with two interfaces", "formula": "Ga120Sm22H18N136O62Si22", "method": "Quenched from the melt with the learned potential PET-MAD, and partly relaxed in r²SCAN (our DFT code) with the channel's inner planes held. The barriers use this stack's line-up, HSE06 edges for the channel, and dielectric-dependent PBE0 edges for the vibrating glass. The channel is two mirrored halves, whose backs are capped with hydrogen and face each other across a gap.", "check_against_measurements": {"summary": "Barriers for holes were compared with 18 photoemission values from three groups, mostly of simple oxides on GaN. A change of insulator within one group's values was 0.63 eV off, against 1.03 eV for predicting no change, but among the metal oxides alone it was hardly better than predicting no change. Barriers for electrons failed the same check (1.6 eV off, no better than no change), and oxynitrides, the interface's own dipole and the other properties are unchecked.", "properties": {"barrier for holes": {"bar": "missed, with an error in a change of 0.63 eV, where 0.5 was allowed and predicting no change gives 1.03", "least_change_taken_as_resolved": "0.65 eV"}}, "failed": {"barrier for electrons": "an error in a change of 1.63 eV, against a bar of 0.50 and 1.60 for predicting no change"}}, "known_limit": "Against 12 measured cases on GaN and SiC, ten of this method's conduction edges were within about 0.8 eV, as often high as low. MgO's was about 3 eV too low, and that of an oxide of Al and Ti 1.5 eV too high. So a change in the barrier for electrons between insulators was no better than predicting none. Where our DFT code holds a lanthanide's 4f shell in the core, it uses pslibrary's PAW files with an added f projector. That projector was set by agreement with VASP, so a repeat in VASP isn't wholly independent.", "caveats": ["The learned potential treated Sm as Y. DFT has Sm with its 4f shell in the core, so the edges leave out any 4f levels.", "By our own rule, a cell is partly crystallised if its cations' strongest Bragg peak is over half a perfect crystal's. Glassy ones have 0.15 to 0.4 of it, and some lie between.", "The hybrid's gaps of these glasses can miss those of real films by about 2 eV either way. Silica's is 9.9 eV against a measured 8.9 (Afanas'ev and Stesmans, 2000), and MgO's barriers on GaN are 2.3 eV for holes and 0.1 for electrons, against a measured 1.2 and 2.8 (Supardan and colleagues, 2019)."], "against_photoemission": "This very pair wasn't compared. In the check's SiO₂ on GaN, the barrier for holes is within 0.1 eV of the median of 2 series of measurements (whose values span 1.2 eV). Nitrogen moves the valence edge, and this design may miss by another amount.", "quench_ps": 13.8, "partly_crystallised": false, "strongest_bragg_peak_of_the_cations": 0.255, "barriers_ev": {"electrons": 2.35, "holes": -0.072}, "r2scan_gap_at_one_k_point_ev": 1.218, "largest_force_left_ev_angstrom": 0.078, "structure_from_learned_potential": {"lattice_angstrom": [[9.567, 5.524, 0.0], [-9.567, 5.524, 0.0], [0.0, 0.0, 45.684]], "sites_fractional": [["Ga", 0.0069, 0.504, 0.609], ["Ga", 0.171, 0.8383, 0.6149], ["Ga", 0.0038, 0.0031, 0.6149], ["Ga", 0.1735, 0.3405, 0.6109], ["Ga", 0.3432, 0.6744, 0.6163], ["Ga", 0.3338, 0.1671, 0.615], ["Ga", 0.5065, 0.5087, 0.6125], ["Ga", 0.6724, 0.8397, 0.6135], ["Ga", 0.5022, 0.0047, 0.6189], ["Ga", 0.6706, 0.3334, 0.61], ["Ga", 0.8394, 0.6672, 0.6142], ["Ga", 0.8384, 0.1713, 0.6121], ["N", 0.1746, 0.6722, 0.6007], ["N", 0.3399, 0.0062, 0.6005], ["N", 0.1698, 0.1702, 0.6002], ["N", 0.3395, 0.5072, 0.5992], ["N", 0.5066, 0.843, 0.6005], ["N", 0.5009, 0.3359, 0.6014], ["N", 0.6754, 0.672, 0.6], ["N", 0.8397, 0.0044, 0.6005], ["N", 0.6684, 0.1643, 0.6], ["N", 0.8383, 0.5027, 0.5981], ["N", 0.0016, 0.8356, 0.6004], ["N", 0.0045, 0.3362, 0.598], ["Ga", 0.1696, 0.669, 0.5573], ["Ga", 0.3353, 0.001, 0.558], ["Ga", 0.167, 0.1663, 0.5572], ["Ga", 0.3344, 0.5021, 0.5568], ["Ga", 0.5006, 0.8354, 0.5581], ["Ga", 0.4987, 0.3331, 0.5573], ["Ga", 0.6684, 0.6678, 0.5571], ["Ga", 0.8343, 0.9999, 0.5573], ["Ga", 0.6654, 0.1639, 0.5572], ["Ga", 0.8339, 0.5011, 0.5559], ["Ga", 0.0003, 0.8336, 0.5576], ["Ga", 0.0002, 0.333, 0.5558], ["N", 0.0, 0.5, 0.5433], ["N", 0.1667, 0.8333, 0.5433], ["N", 0.0, 0.0, 0.5433], ["N", 0.1667, 0.3333, 0.5433], ["N", 0.3333, 0.6667, 0.5433], ["N", 0.3333, 0.1667, 0.5433], ["N", 0.5, 0.5, 0.5433], ["N", 0.6667, 0.8333, 0.5433], ["N", 0.5, 0.0, 0.5433], ["N", 0.6667, 0.3333, 0.5433], ["N", 0.8333, 0.6667, 0.5433], ["N", 0.8333, 0.1667, 0.5433], ["Ga", 0.0, 0.5, 0.5005], ["Ga", 0.1667, 0.8333, 0.5005], ["Ga", 0.0, 0.0, 0.5005], ["Ga", 0.1667, 0.3333, 0.5005], ["Ga", 0.3333, 0.6667, 0.5005], ["Ga", 0.3333, 0.1667, 0.5005], ["Ga", 0.5, 0.5, 0.5005], ["Ga", 0.6667, 0.8333, 0.5005], ["Ga", 0.5, 0.0, 0.5005], ["Ga", 0.6667, 0.3333, 0.5005], ["Ga", 0.8333, 0.6667, 0.5005], ["Ga", 0.8333, 0.1667, 0.5005], ["N", 0.1667, 0.6667, 0.4865], ["N", 0.3333, 1.0, 0.4865], ["N", 0.1667, 0.1667, 0.4865], ["N", 0.3333, 0.5, 0.4865], ["N", 0.5, 0.8333, 0.4865], ["N", 0.5, 0.3333, 0.4865], ["N", 0.6667, 0.6667, 0.4865], ["N", 0.8333, 1.0, 0.4865], ["N", 0.6667, 0.1667, 0.4865], ["N", 0.8333, 0.5, 0.4865], ["N", 0.0, 0.8333, 0.4865], ["N", 1.0, 0.3333, 0.4865], ["Ga", 0.1667, 0.6667, 0.4436], ["Ga", 0.3333, 1.0, 0.4436], ["Ga", 0.1667, 0.1667, 0.4436], ["Ga", 0.3333, 0.5, 0.4436], ["Ga", 0.5, 0.8333, 0.4436], ["Ga", 0.5, 0.3333, 0.4436], ["Ga", 0.6667, 0.6667, 0.4436], ["Ga", 0.8333, 1.0, 0.4436], ["Ga", 0.6667, 0.1667, 0.4436], ["Ga", 0.8333, 0.5, 0.4436], ["Ga", 0.0, 0.8333, 0.4436], ["Ga", 1.0, 0.3333, 0.4436], ["N", 0.0, 0.5, 0.4296], ["N", 0.1667, 0.8333, 0.4296], ["N", 0.0, 0.0, 0.4296], ["N", 0.1667, 0.3333, 0.4296], ["N", 0.3333, 0.6667, 0.4296], ["N", 0.3333, 0.1667, 0.4296], ["N", 0.5, 0.5, 0.4296], ["N", 0.6667, 0.8333, 0.4296], ["N", 0.5, 0.0, 0.4296], ["N", 0.6667, 0.3333, 0.4296], ["N", 0.8333, 0.6667, 0.4296], ["N", 0.8333, 0.1667, 0.4296], ["Ga", 0.0, 0.5, 0.3868], ["Ga", 0.1667, 0.8333, 0.3868], ["Ga", 0.0, 0.0, 0.3868], ["Ga", 0.1667, 0.3333, 0.3868], ["Ga", 0.3333, 0.6667, 0.3868], ["Ga", 0.3333, 0.1667, 0.3868], ["Ga", 0.5, 0.5, 0.3868], ["Ga", 0.6667, 0.8333, 0.3868], ["Ga", 0.5, 0.0, 0.3868], ["Ga", 0.6667, 0.3333, 0.3868], ["Ga", 0.8333, 0.6667, 0.3868], ["Ga", 0.8333, 0.1667, 0.3868], ["N", 0.1667, 0.6667, 0.3728], ["N", 0.3333, 1.0, 0.3728], ["N", 0.1667, 0.1667, 0.3728], ["N", 0.3333, 0.5, 0.3728], ["N", 0.5, 0.8333, 0.3728], ["N", 0.5, 0.3333, 0.3728], ["N", 0.6667, 0.6667, 0.3728], ["N", 0.8333, 1.0, 0.3728], ["N", 0.6667, 0.1667, 0.3728], ["N", 0.8333, 0.5, 0.3728], ["N", 0.0, 0.8333, 0.3728], ["N", 1.0, 0.3333, 0.3728], ["H", 0.3333, 1.0, 0.3504], ["H", 0.1667, 0.1667, 0.3504], ["H", 0.3333, 0.5, 0.3504], ["H", 0.5, 0.8333, 0.3504], ["H", 0.6667, 0.6667, 0.3504], ["H", 0.6667, 0.1667, 0.3504], ["H", 0.8333, 0.5, 0.3504], ["H", 0.0, 0.8333, 0.3504], ["H", 1.0, 0.3333, 0.3504], ["Ga", 0.0023, 0.4943, 0.9987], ["Ga", 0.163, 0.8321, 0.9971], ["Ga", 0.998, 0.9952, 0.0037], ["Ga", 0.1678, 0.33, 0.0038], ["Ga", 0.3284, 0.6635, 0.0046], ["Ga", 0.3294, 0.1666, 0.9997], ["Ga", 0.5008, 0.5026, 0.0006], ["Ga", 0.6647, 0.8301, 0.0028], ["Ga", 0.4958, 0.0009, 0.9994], ["Ga", 0.6647, 0.3326, 0.9996], ["Ga", 0.8305, 0.6615, 0.9968], ["Ga", 0.8316, 0.1619, 0.0004], ["N", 0.162, 0.6668, 0.0144], ["N", 0.3294, 0.9997, 0.0132], ["N", 0.1641, 0.1628, 0.0154], ["N", 0.3333, 0.4976, 0.0162], ["N", 0.498, 0.8344, 0.0138], ["N", 0.4968, 0.3322, 0.0136], ["N", 0.6694, 0.6662, 0.0145], ["N", 0.8305, 0.9977, 0.0155], ["N", 0.6653, 0.164, 0.013], ["N", 0.8351, 0.497, 0.0129], ["N", 0.9967, 0.8267, 0.0135], ["N", 0.9977, 0.3266, 0.0144], ["Ga", 0.1647, 0.667, 0.0569], ["Ga", 0.3321, 0.9995, 0.0563], ["Ga", 0.167, 0.1662, 0.0579], ["Ga", 0.3342, 0.4996, 0.0582], ["Ga", 0.5002, 0.8344, 0.0572], ["Ga", 0.4996, 0.333, 0.0565], ["Ga", 0.6681, 0.6663, 0.057], ["Ga", 0.8331, 0.0004, 0.0578], ["Ga", 0.6665, 0.1665, 0.0565], ["Ga", 0.834, 0.5002, 0.0559], ["Ga", 0.9995, 0.8307, 0.0564], ["Ga", 0.9992, 0.3329, 0.0572], ["N", 0.0, 0.5, 0.0709], ["N", 0.1667, 0.8333, 0.0709], ["N", 0.0, 0.0, 0.0709], ["N", 0.1667, 0.3333, 0.0709], ["N", 0.3333, 0.6667, 0.0709], ["N", 0.3333, 0.1667, 0.0709], ["N", 0.5, 0.5, 0.0709], ["N", 0.6667, 0.8333, 0.0709], ["N", 0.5, 0.0, 0.0709], ["N", 0.6667, 0.3333, 0.0709], ["N", 0.8333, 0.6667, 0.0709], ["N", 0.8333, 0.1667, 0.0709], ["Ga", 0.0, 0.5, 0.1137], ["Ga", 0.1667, 0.8333, 0.1137], ["Ga", 0.0, 0.0, 0.1137], ["Ga", 0.1667, 0.3333, 0.1137], ["Ga", 0.3333, 0.6667, 0.1137], ["Ga", 0.3333, 0.1667, 0.1137], ["Ga", 0.5, 0.5, 0.1137], ["Ga", 0.6667, 0.8333, 0.1137], ["Ga", 0.5, 0.0, 0.1137], ["Ga", 0.6667, 0.3333, 0.1137], ["Ga", 0.8333, 0.6667, 0.1137], ["Ga", 0.8333, 0.1667, 0.1137], ["N", 0.1667, 0.6667, 0.1277], ["N", 0.3333, 1.0, 0.1277], ["N", 0.1667, 0.1667, 0.1277], ["N", 0.3333, 0.5, 0.1277], ["N", 0.5, 0.8333, 0.1277], ["N", 0.5, 0.3333, 0.1277], ["N", 0.6667, 0.6667, 0.1277], ["N", 0.8333, 1.0, 0.1277], ["N", 0.6667, 0.1667, 0.1277], ["N", 0.8333, 0.5, 0.1277], ["N", 0.0, 0.8333, 0.1277], ["N", 1.0, 0.3333, 0.1277], ["Ga", 0.1667, 0.6667, 0.1706], ["Ga", 0.3333, 1.0, 0.1706], ["Ga", 0.1667, 0.1667, 0.1706], ["Ga", 0.3333, 0.5, 0.1706], ["Ga", 0.5, 0.8333, 0.1706], ["Ga", 0.5, 0.3333, 0.1706], ["Ga", 0.6667, 0.6667, 0.1706], ["Ga", 0.8333, 1.0, 0.1706], ["Ga", 0.6667, 0.1667, 0.1706], ["Ga", 0.8333, 0.5, 0.1706], ["Ga", 0.0, 0.8333, 0.1706], ["Ga", 1.0, 0.3333, 0.1706], ["N", 0.0, 0.5, 0.1846], ["N", 0.1667, 0.8333, 0.1846], ["N", 0.0, 0.0, 0.1846], ["N", 0.1667, 0.3333, 0.1846], ["N", 0.3333, 0.6667, 0.1846], ["N", 0.3333, 0.1667, 0.1846], ["N", 0.5, 0.5, 0.1846], ["N", 0.6667, 0.8333, 0.1846], ["N", 0.5, 0.0, 0.1846], ["N", 0.6667, 0.3333, 0.1846], ["N", 0.8333, 0.6667, 0.1846], ["N", 0.8333, 0.1667, 0.1846], ["Ga", 0.0, 0.5, 0.2274], ["Ga", 0.1667, 0.8333, 0.2274], ["Ga", 0.0, 0.0, 0.2274], ["Ga", 0.1667, 0.3333, 0.2274], ["Ga", 0.3333, 0.6667, 0.2274], ["Ga", 0.3333, 0.1667, 0.2274], ["Ga", 0.5, 0.5, 0.2274], ["Ga", 0.6667, 0.8333, 0.2274], ["Ga", 0.5, 0.0, 0.2274], ["Ga", 0.6667, 0.3333, 0.2274], ["Ga", 0.8333, 0.6667, 0.2274], ["Ga", 0.8333, 0.1667, 0.2274], ["N", 0.1667, 0.6667, 0.2414], ["N", 0.3333, 1.0, 0.2414], ["N", 0.1667, 0.1667, 0.2414], ["N", 0.3333, 0.5, 0.2414], ["N", 0.5, 0.8333, 0.2414], ["N", 0.5, 0.3333, 0.2414], ["N", 0.6667, 0.6667, 0.2414], ["N", 0.8333, 1.0, 0.2414], ["N", 0.6667, 0.1667, 0.2414], ["N", 0.8333, 0.5, 0.2414], ["N", 0.0, 0.8333, 0.2414], ["N", 1.0, 0.3333, 0.2414], ["H", 0.3333, 1.0, 0.2637], ["H", 0.1667, 0.1667, 0.2637], ["H", 0.3333, 0.5, 0.2637], ["H", 0.5, 0.8333, 0.2637], ["H", 0.6667, 0.6667, 0.2637], ["H", 0.6667, 0.1667, 0.2637], ["H", 0.8333, 0.5, 0.2637], ["H", 0.0, 0.8333, 0.2637], ["H", 1.0, 0.3333, 0.2637], ["O", 0.557, 0.2534, 0.8969], ["O", 0.1455, 0.6113, 0.6985], ["Sm", 0.7344, 0.9075, 0.809], ["O", 0.4791, 0.7462, 0.8858], ["N", 0.179, 0.8666, 0.6547], ["Sm", 0.4919, 0.3459, 0.7502], ["Si", 0.173, 0.0694, 0.8438], ["O", 0.8189, 0.1223, 0.9582], ["O", 0.1687, 0.9867, 0.7031], ["O", 0.315, 0.6189, 0.7563], ["Sm", 0.4933, 0.6821, 0.9346], ["N", 0.4958, 0.8984, 0.7569], ["O", 0.9919, 0.697, 0.7858], ["O", 0.0473, 0.7748, 0.8923], ["Sm", 0.5475, 0.7086, 0.7492], ["Sm", 0.0811, 0.9683, 0.9218], ["Si", 0.0288, 0.8601, 0.7928], ["Si", 0.6023, 0.0644, 0.7463], ["O", 0.5172, 0.534, 0.9613], ["O", 0.2985, 0.1602, 0.6572], ["N", 0.3845, 0.6996, 0.6563], ["O", 0.6166, 0.6313, 0.9011], ["N", 0.4529, 0.5334, 0.8523], ["O", 0.2701, 0.7742, 0.8632], ["O", 0.5508, 0.6719, 0.7], ["O", 0.9053, 0.1213, 0.8271], ["Si", 0.0848, 0.6393, 0.7276], ["N", 0.8857, 0.8831, 0.7131], ["Sm", 0.6228, 0.4623, 0.9287], ["O", 0.5326, 0.3645, 0.6998], ["O", 0.7144, 0.15, 0.7737], ["N", 0.879, 0.826, 0.8098], ["Sm", 0.3536, 0.3656, 0.6834], ["O", 0.569, 0.1707, 0.8177], ["Si", 0.3315, 0.7723, 0.7636], ["O", 0.0257, 0.0116, 0.6561], ["Sm", 0.6043, 0.2123, 0.6906], ["O", 0.6525, 0.324, 0.96], ["O", 0.8838, 0.196, 0.6524], ["Sm", 0.1226, 0.3653, 0.7438], ["O", 0.9825, 0.4661, 0.6522], ["Si", 0.0328, 0.8771, 0.7232], ["O", 0.3036, 0.3554, 0.7285], ["Sm", 0.2533, 0.3853, 0.8798], ["Si", 0.5278, 0.6938, 0.6659], ["Si", 0.1065, 0.6877, 0.8734], ["N", 0.1659, 0.9606, 0.8166], ["O", 0.7578, 0.9034, 0.7618], ["N", 0.1676, 0.8452, 0.9553], ["O", 0.0758, 0.372, 0.851], ["Sm", 0.8769, 0.749, 0.854], ["O", 0.391, 0.3666, 0.9165], ["O", 0.8045, 0.4467, 0.9089], ["Sm", 0.882, 0.3979, 0.8664], ["Sm", 0.7134, 0.2231, 0.9274], ["O", 0.6768, 0.829, 0.6543], ["O", 0.9673, 0.1309, 0.7391], ["O", 0.7066, 0.3408, 0.6494], ["Si", 0.2646, 0.2748, 0.9387], ["O", 0.9704, 0.9906, 0.9635], ["O", 0.2229, 0.7871, 0.7403], ["O", 0.3556, 0.8154, 0.9196], ["O", 0.475, 0.0073, 0.9583], ["Si", 0.909, 0.9687, 0.7472], ["Sm", 0.3126, 0.8184, 0.6828], ["Si", 0.4272, 0.1069, 0.8858], ["Sm", 0.0602, 0.553, 0.7996], ["O", 0.029, 0.513, 0.7512], ["N", 0.4939, 0.005, 0.8738], ["N", 0.04, 0.9354, 0.7587], ["O", 0.0705, 0.5556, 0.893], ["O", 0.5015, 0.0288, 0.6593], ["N", 0.5579, 0.6958, 0.7992], ["Sm", 0.8638, 0.046, 0.8745], ["Sm", 0.9826, 0.6141, 0.9332], ["O", 0.8462, 0.6192, 0.654], ["O", 0.0139, 0.3048, 0.6985], ["O", 0.0432, 0.9959, 0.8683], ["O", 0.0157, 0.6298, 0.8439], ["O", 0.6788, 0.8501, 0.9612], ["Sm", 0.5286, 0.3403, 0.8375], ["Si", 0.7081, 0.2617, 0.7965], ["O", 0.2582, 0.5112, 0.917], ["O", 0.6784, 0.3733, 0.7802], ["O", 0.2766, 0.7674, 0.7972], ["N", 0.4523, 0.4024, 0.7992], ["Si", 0.1874, 0.4941, 0.9489], ["N", 0.3369, 0.1296, 0.8583], ["Sm", 0.8588, 0.0588, 0.693], ["O", 0.1668, 0.3674, 0.6515], ["Si", 0.1635, 0.0003, 0.6669], ["O", 0.1396, 0.1911, 0.9145], ["O", 0.8493, 0.3533, 0.8161], ["O", 0.3168, 0.6342, 0.9647], ["Si", 0.0552, 0.2642, 0.8239], ["O", 0.5118, 0.5414, 0.6528], ["O", 0.8263, 0.6415, 0.9566], ["Si", 0.8289, 0.9817, 0.9499], ["Sm", 0.3696, 0.9626, 0.8254], ["O", 0.9845, 0.7097, 0.7199], ["O", 0.8253, 0.2076, 0.8899], ["O", 0.0953, 0.3519, 0.7937], ["Si", 0.8418, 0.476, 0.664], ["O", 0.7277, 0.5303, 0.8407], ["N", 0.0329, 0.4736, 0.9582], ["O", 0.2019, 0.3544, 0.9615], ["O", 0.2864, 0.1709, 0.9599], ["Si", 0.0199, 0.3432, 0.665], ["Si", 0.4079, 0.8429, 0.8854], ["Si", 0.5772, 0.6848, 0.8707], ["O", 0.3176, 0.0257, 0.914], ["Si", 0.3277, 0.9234, 0.9403], ["O", 0.6873, 0.0778, 0.715], ["Si", 0.4659, 0.5442, 0.8147], ["Sm", 0.7445, 0.5983, 0.7899], ["N", 0.6474, 0.5726, 0.747], ["Sm", 0.733, 0.6117, 0.7045], ["O", 0.524, 0.1537, 0.7372], ["O", 0.1724, 0.2183, 0.8354], ["O", 0.8103, 0.445, 0.6979], ["O", 0.853, 0.952, 0.9166], ["N", 0.7179, 0.8261, 0.8573]]}, "structure_after_r2scan": {"lattice_angstrom": [[9.567, 5.524, 0.0], [-9.567, 5.524, 0.0], [0.0, 0.0, 45.684]], "sites_fractional": [["Ga", 0.0043, 0.5011, 0.6088], ["Ga", 0.1698, 0.8358, 0.6159], ["Ga", 0.0027, 0.0006, 0.6145], ["Ga", 0.1707, 0.3373, 0.6096], ["Ga", 0.3398, 0.6705, 0.6161], ["Ga", 0.3313, 0.164, 0.6152], ["Ga", 0.5058, 0.5064, 0.6119], ["Ga", 0.6704, 0.8372, 0.6132], ["Ga", 0.5001, 0.0013, 0.618], ["Ga", 0.6683, 0.3314, 0.6091], ["Ga", 0.839, 0.6653, 0.6137], ["Ga", 0.8345, 0.1679, 0.6102], ["N", 0.1722, 0.6697, 0.6007], ["N", 0.3376, 0.0037, 0.6003], ["N", 0.1684, 0.1675, 0.5996], ["N", 0.3385, 0.5045, 0.5988], ["N", 0.5045, 0.8391, 0.6002], ["N", 0.4982, 0.3332, 0.6008], ["N", 0.675, 0.6709, 0.5996], ["N", 0.8377, 0.0009, 0.5999], ["N", 0.6653, 0.1622, 0.599], ["N", 0.8369, 0.5007, 0.5975], ["N", 0.0014, 0.8336, 0.6002], ["N", 0.0022, 0.3344, 0.597], ["Ga", 0.1694, 0.6691, 0.5576], ["Ga", 0.3347, 0.0006, 0.5582], ["Ga", 0.167, 0.1658, 0.5571], ["Ga", 0.3344, 0.5021, 0.5568], ["Ga", 0.5004, 0.835, 0.558], ["Ga", 0.4978, 0.3325, 0.5573], ["Ga", 0.6686, 0.6679, 0.5571], ["Ga", 0.834, 0.999, 0.5571], ["Ga", 0.6647, 0.1638, 0.5568], ["Ga", 0.8339, 0.5011, 0.5557], ["Ga", 0.0006, 0.8333, 0.5578], ["Ga", 0.0001, 0.3333, 0.5553], ["N", 0.0, 0.5, 0.5433], ["N", 0.1667, 0.8333, 0.5433], ["N", 0.0, 0.0, 0.5433], ["N", 0.1667, 0.3333, 0.5433], ["N", 0.3333, 0.6667, 0.5433], ["N", 0.3333, 0.1667, 0.5433], ["N", 0.5, 0.5, 0.5433], ["N", 0.6667, 0.8333, 0.5433], ["N", 0.5, 0.0, 0.5433], ["N", 0.6667, 0.3333, 0.5433], ["N", 0.8333, 0.6667, 0.5433], ["N", 0.8333, 0.1667, 0.5433], ["Ga", 0.0, 0.5, 0.5005], ["Ga", 0.1667, 0.8333, 0.5005], ["Ga", 0.0, 0.0, 0.5005], ["Ga", 0.1667, 0.3333, 0.5005], ["Ga", 0.3333, 0.6667, 0.5005], ["Ga", 0.3333, 0.1667, 0.5005], ["Ga", 0.5, 0.5, 0.5005], ["Ga", 0.6667, 0.8333, 0.5005], ["Ga", 0.5, 0.0, 0.5005], ["Ga", 0.6667, 0.3333, 0.5005], ["Ga", 0.8333, 0.6667, 0.5005], ["Ga", 0.8333, 0.1667, 0.5005], ["N", 0.1667, 0.6667, 0.4865], ["N", 0.3333, 1.0, 0.4865], ["N", 0.1667, 0.1667, 0.4865], ["N", 0.3333, 0.5, 0.4865], ["N", 0.5, 0.8333, 0.4865], ["N", 0.5, 0.3333, 0.4865], ["N", 0.6667, 0.6667, 0.4865], ["N", 0.8333, 1.0, 0.4865], ["N", 0.6667, 0.1667, 0.4865], ["N", 0.8333, 0.5, 0.4865], ["N", 0.0, 0.8333, 0.4865], ["N", 1.0, 0.3333, 0.4865], ["Ga", 0.1667, 0.6667, 0.4436], ["Ga", 0.3333, 1.0, 0.4436], ["Ga", 0.1667, 0.1667, 0.4436], ["Ga", 0.3333, 0.5, 0.4436], ["Ga", 0.5, 0.8333, 0.4436], ["Ga", 0.5, 0.3333, 0.4436], ["Ga", 0.6667, 0.6667, 0.4436], ["Ga", 0.8333, 1.0, 0.4436], ["Ga", 0.6667, 0.1667, 0.4436], ["Ga", 0.8333, 0.5, 0.4436], ["Ga", 0.0, 0.8333, 0.4436], ["Ga", 1.0, 0.3333, 0.4436], ["N", 0.0, 0.5, 0.4296], ["N", 0.1667, 0.8333, 0.4296], ["N", 0.0, 0.0, 0.4296], ["N", 0.1667, 0.3333, 0.4296], ["N", 0.3333, 0.6667, 0.4296], ["N", 0.3333, 0.1667, 0.4296], ["N", 0.5, 0.5, 0.4296], ["N", 0.6667, 0.8333, 0.4296], ["N", 0.5, 0.0, 0.4296], ["N", 0.6667, 0.3333, 0.4296], ["N", 0.8333, 0.6667, 0.4296], ["N", 0.8333, 0.1667, 0.4296], ["Ga", 0.0, 0.5, 0.3868], ["Ga", 0.1667, 0.8333, 0.3868], ["Ga", 0.0, 0.0, 0.3868], ["Ga", 0.1667, 0.3333, 0.3868], ["Ga", 0.3333, 0.6667, 0.3868], ["Ga", 0.3333, 0.1667, 0.3868], ["Ga", 0.5, 0.5, 0.3868], ["Ga", 0.6667, 0.8333, 0.3868], ["Ga", 0.5, 0.0, 0.3868], ["Ga", 0.6667, 0.3333, 0.3868], ["Ga", 0.8333, 0.6667, 0.3868], ["Ga", 0.8333, 0.1667, 0.3868], ["N", 0.1667, 0.6667, 0.3728], ["N", 0.3333, 1.0, 0.3728], ["N", 0.1667, 0.1667, 0.3728], ["N", 0.3333, 0.5, 0.3728], ["N", 0.5, 0.8333, 0.3728], ["N", 0.5, 0.3333, 0.3728], ["N", 0.6667, 0.6667, 0.3728], ["N", 0.8333, 1.0, 0.3728], ["N", 0.6667, 0.1667, 0.3728], ["N", 0.8333, 0.5, 0.3728], ["N", 0.0, 0.8333, 0.3728], ["N", 1.0, 0.3333, 0.3728], ["H", 0.3333, 1.0, 0.3504], ["H", 0.1667, 0.1667, 0.3504], ["H", 0.3333, 0.5, 0.3504], ["H", 0.5, 0.8333, 0.3504], ["H", 0.6667, 0.6667, 0.3504], ["H", 0.6667, 0.1667, 0.3504], ["H", 0.8333, 0.5, 0.3504], ["H", 0.0, 0.8333, 0.3504], ["H", 1.0, 0.3333, 0.3504], ["Ga", 0.0002, 0.4957, 0.9999], ["Ga", 0.1619, 0.8332, 0.9979], ["Ga", 0.9967, 0.9961, 0.0039], ["Ga", 0.1665, 0.3306, 0.0042], ["Ga", 0.3278, 0.6652, 0.0066], ["Ga", 0.3287, 0.1687, 0.9988], ["Ga", 0.4996, 0.5032, 0.0015], ["Ga", 0.6648, 0.8319, 0.0042], ["Ga", 0.495, 0.001, 0.9998], ["Ga", 0.664, 0.3326, 0.9994], ["Ga", 0.8296, 0.6627, 0.9972], ["Ga", 0.8309, 0.164, 0.0006], ["N", 0.1607, 0.6683, 0.0155], ["N", 0.3296, 0.0027, 0.0134], ["N", 0.1638, 0.1636, 0.0154], ["N", 0.3318, 0.4975, 0.0169], ["N", 0.4979, 0.8359, 0.0149], ["N", 0.4962, 0.3324, 0.0137], ["N", 0.669, 0.6673, 0.0151], ["N", 0.8309, 0.0002, 0.0161], ["N", 0.6644, 0.1643, 0.0134], ["N", 0.8329, 0.4977, 0.0133], ["N", 0.9954, 0.8281, 0.014], ["N", 0.997, 0.3272, 0.015], ["Ga", 0.1641, 0.6672, 0.0574], ["Ga", 0.3322, 0.0002, 0.0561], ["Ga", 0.1672, 0.1662, 0.0577], ["Ga", 0.334, 0.4993, 0.0585], ["Ga", 0.5004, 0.8351, 0.0576], ["Ga", 0.4994, 0.3327, 0.0563], ["Ga", 0.6682, 0.6662, 0.0572], ["Ga", 0.8335, 0.001, 0.058], ["Ga", 0.6663, 0.1666, 0.0564], ["Ga", 0.8333, 0.5002, 0.0559], ["Ga", 0.9991, 0.8308, 0.0564], ["Ga", 0.999, 0.3328, 0.0573], ["N", 0.0, 0.5, 0.0709], ["N", 0.1667, 0.8333, 0.0709], ["N", 0.0, 0.0, 0.0709], ["N", 0.1667, 0.3333, 0.0709], ["N", 0.3333, 0.6667, 0.0709], ["N", 0.3333, 0.1667, 0.0709], ["N", 0.5, 0.5, 0.0709], ["N", 0.6667, 0.8333, 0.0709], ["N", 0.5, 0.0, 0.0709], ["N", 0.6667, 0.3333, 0.0709], ["N", 0.8333, 0.6667, 0.0709], ["N", 0.8333, 0.1667, 0.0709], ["Ga", 0.0, 0.5, 0.1137], ["Ga", 0.1667, 0.8333, 0.1137], ["Ga", 0.0, 0.0, 0.1137], ["Ga", 0.1667, 0.3333, 0.1137], ["Ga", 0.3333, 0.6667, 0.1137], ["Ga", 0.3333, 0.1667, 0.1137], ["Ga", 0.5, 0.5, 0.1137], ["Ga", 0.6667, 0.8333, 0.1137], ["Ga", 0.5, 0.0, 0.1137], ["Ga", 0.6667, 0.3333, 0.1137], ["Ga", 0.8333, 0.6667, 0.1137], ["Ga", 0.8333, 0.1667, 0.1137], ["N", 0.1667, 0.6667, 0.1277], ["N", 0.3333, 1.0, 0.1277], ["N", 0.1667, 0.1667, 0.1277], ["N", 0.3333, 0.5, 0.1277], ["N", 0.5, 0.8333, 0.1277], ["N", 0.5, 0.3333, 0.1277], ["N", 0.6667, 0.6667, 0.1277], ["N", 0.8333, 1.0, 0.1277], ["N", 0.6667, 0.1667, 0.1277], ["N", 0.8333, 0.5, 0.1277], ["N", 0.0, 0.8333, 0.1277], ["N", 1.0, 0.3333, 0.1277], ["Ga", 0.1667, 0.6667, 0.1706], ["Ga", 0.3333, 1.0, 0.1706], ["Ga", 0.1667, 0.1667, 0.1706], ["Ga", 0.3333, 0.5, 0.1706], ["Ga", 0.5, 0.8333, 0.1706], ["Ga", 0.5, 0.3333, 0.1706], ["Ga", 0.6667, 0.6667, 0.1706], ["Ga", 0.8333, 1.0, 0.1706], ["Ga", 0.6667, 0.1667, 0.1706], ["Ga", 0.8333, 0.5, 0.1706], ["Ga", 0.0, 0.8333, 0.1706], ["Ga", 1.0, 0.3333, 0.1706], ["N", 0.0, 0.5, 0.1846], ["N", 0.1667, 0.8333, 0.1846], ["N", 0.0, 0.0, 0.1846], ["N", 0.1667, 0.3333, 0.1846], ["N", 0.3333, 0.6667, 0.1846], ["N", 0.3333, 0.1667, 0.1846], ["N", 0.5, 0.5, 0.1846], ["N", 0.6667, 0.8333, 0.1846], ["N", 0.5, 0.0, 0.1846], ["N", 0.6667, 0.3333, 0.1846], ["N", 0.8333, 0.6667, 0.1846], ["N", 0.8333, 0.1667, 0.1846], ["Ga", 0.0, 0.5, 0.2274], ["Ga", 0.1667, 0.8333, 0.2274], ["Ga", 0.0, 0.0, 0.2274], ["Ga", 0.1667, 0.3333, 0.2274], ["Ga", 0.3333, 0.6667, 0.2274], ["Ga", 0.3333, 0.1667, 0.2274], ["Ga", 0.5, 0.5, 0.2274], ["Ga", 0.6667, 0.8333, 0.2274], ["Ga", 0.5, 0.0, 0.2274], ["Ga", 0.6667, 0.3333, 0.2274], ["Ga", 0.8333, 0.6667, 0.2274], ["Ga", 0.8333, 0.1667, 0.2274], ["N", 0.1667, 0.6667, 0.2414], ["N", 0.3333, 1.0, 0.2414], ["N", 0.1667, 0.1667, 0.2414], ["N", 0.3333, 0.5, 0.2414], ["N", 0.5, 0.8333, 0.2414], ["N", 0.5, 0.3333, 0.2414], ["N", 0.6667, 0.6667, 0.2414], ["N", 0.8333, 1.0, 0.2414], ["N", 0.6667, 0.1667, 0.2414], ["N", 0.8333, 0.5, 0.2414], ["N", 0.0, 0.8333, 0.2414], ["N", 1.0, 0.3333, 0.2414], ["H", 0.3333, 1.0, 0.2637], ["H", 0.1667, 0.1667, 0.2637], ["H", 0.3333, 0.5, 0.2637], ["H", 0.5, 0.8333, 0.2637], ["H", 0.6667, 0.6667, 0.2637], ["H", 0.6667, 0.1667, 0.2637], ["H", 0.8333, 0.5, 0.2637], ["H", 0.0, 0.8333, 0.2637], ["H", 1.0, 0.3333, 0.2637], ["O", 0.5433, 0.2595, 0.8958], ["O", 0.1311, 0.5874, 0.6997], ["Sm", 0.716, 0.8993, 0.8062], ["O", 0.4714, 0.7449, 0.8866], ["N", 0.1788, 0.8624, 0.6556], ["Sm", 0.4651, 0.3242, 0.7508], ["Si", 0.16, 0.0628, 0.8448], ["O", 0.8172, 0.1254, 0.9591], ["O", 0.1578, 0.9842, 0.7029], ["O", 0.2623, 0.6025, 0.7603], ["Sm", 0.4937, 0.6879, 0.9356], ["N", 0.4636, 0.8614, 0.7424], ["O", 0.0017, 0.6984, 0.7851], ["O", 0.0534, 0.768, 0.8914], ["Sm", 0.5006, 0.6583, 0.7506], ["Sm", 0.0761, 0.9688, 0.9216], ["Si", 0.0171, 0.8528, 0.7921], ["Si", 0.5709, 0.036, 0.7433], ["O", 0.5131, 0.5328, 0.9625], ["O", 0.2951, 0.1557, 0.6568], ["N", 0.3744, 0.6853, 0.6561], ["O", 0.6202, 0.6375, 0.9003], ["N", 0.4437, 0.5345, 0.8533], ["O", 0.2749, 0.7798, 0.8625], ["O", 0.5339, 0.6602, 0.6993], ["O", 0.8978, 0.119, 0.8247], ["Si", 0.0593, 0.6224, 0.7262], ["N", 0.8727, 0.8687, 0.711], ["Sm", 0.6157, 0.4594, 0.9282], ["O", 0.5125, 0.3542, 0.7], ["O", 0.6536, 0.0934, 0.7764], ["N", 0.8596, 0.8029, 0.8083], ["Sm", 0.3411, 0.3764, 0.6833], ["O", 0.5684, 0.1847, 0.8207], ["Si", 0.3105, 0.7701, 0.7596], ["O", 0.022, 0.0053, 0.6551], ["Sm", 0.5911, 0.206, 0.69], ["O", 0.6518, 0.3197, 0.9601], ["O", 0.8718, 0.1884, 0.6498], ["Sm", 0.0912, 0.3541, 0.7412], ["O", 0.9753, 0.4583, 0.6513], ["Si", 0.0204, 0.8675, 0.7219], ["O", 0.304, 0.3879, 0.7297], ["Sm", 0.2216, 0.4076, 0.8796], ["Si", 0.5221, 0.6888, 0.6652], ["Si", 0.1087, 0.6821, 0.8713], ["N", 0.1519, 0.964, 0.8157], ["O", 0.7278, 0.8682, 0.7585], ["N", 0.1646, 0.8469, 0.9568], ["O", 0.0697, 0.3872, 0.8422], ["Sm", 0.865, 0.7378, 0.854], ["O", 0.3816, 0.3796, 0.9155], ["O", 0.8004, 0.4441, 0.9073], ["Sm", 0.8604, 0.3966, 0.8601], ["Sm", 0.7027, 0.2121, 0.9245], ["O", 0.6699, 0.828, 0.6543], ["O", 0.9368, 0.1087, 0.7385], ["O", 0.6997, 0.3406, 0.6482], ["Si", 0.2598, 0.282, 0.938], ["O", 0.9667, 0.9924, 0.964], ["O", 0.1939, 0.7762, 0.7378], ["O", 0.3421, 0.8097, 0.92], ["O", 0.4718, 0.9988, 0.9589], ["Si", 0.8829, 0.9454, 0.7452], ["Sm", 0.3141, 0.8119, 0.6865], ["Si", 0.4182, 0.1051, 0.8873], ["Sm", 0.0831, 0.5535, 0.7978], ["O", 0.9895, 0.4976, 0.75], ["N", 0.5004, 0.0127, 0.8789], ["N", 0.019, 0.9204, 0.7575], ["O", 0.0759, 0.5426, 0.8883], ["O", 0.502, 0.0194, 0.6579], ["N", 0.5001, 0.707, 0.8015], ["Sm", 0.8555, 0.0426, 0.8729], ["Sm", 0.9813, 0.6111, 0.9323], ["O", 0.8486, 0.6173, 0.6528], ["O", 0.0028, 0.2835, 0.6954], ["O", 0.0316, 0.9852, 0.8691], ["O", 0.0203, 0.6333, 0.8415], ["O", 0.6786, 0.8544, 0.9633], ["Sm", 0.5042, 0.345, 0.8429], ["Si", 0.6867, 0.2403, 0.7943], ["O", 0.2538, 0.5245, 0.9201], ["O", 0.6547, 0.3333, 0.7725], ["O", 0.2825, 0.7992, 0.7928], ["N", 0.4622, 0.4228, 0.7998], ["Si", 0.186, 0.4999, 0.9518], ["N", 0.3193, 0.1129, 0.8601], ["Sm", 0.8323, 0.0364, 0.6905], ["O", 0.1562, 0.3605, 0.6494], ["Si", 0.16, 0.9959, 0.6668], ["O", 0.1302, 0.1967, 0.915], ["O", 0.8401, 0.3463, 0.8083], ["O", 0.3149, 0.6401, 0.9672], ["Si", 0.0493, 0.2574, 0.821], ["O", 0.5186, 0.543, 0.6519], ["O", 0.826, 0.6444, 0.9572], ["Si", 0.8255, 0.9848, 0.9508], ["Sm", 0.3668, 0.9694, 0.8251], ["O", 0.9681, 0.699, 0.7167], ["O", 0.8351, 0.2191, 0.8879], ["O", 0.096, 0.3288, 0.7897], ["Si", 0.8369, 0.4717, 0.6631], ["O", 0.7288, 0.5043, 0.8427], ["N", 0.0299, 0.4739, 0.9603], ["O", 0.2005, 0.3589, 0.9624], ["O", 0.2878, 0.1809, 0.9592], ["Si", 0.0081, 0.3308, 0.6627], ["Si", 0.405, 0.8456, 0.8866], ["Si", 0.5686, 0.6852, 0.8709], ["O", 0.3168, 0.0286, 0.9163], ["Si", 0.3227, 0.9203, 0.9413], ["O", 0.6794, 0.0813, 0.7153], ["Si", 0.4594, 0.5566, 0.8157], ["Sm", 0.7574, 0.5632, 0.7873], ["N", 0.6389, 0.5564, 0.7475], ["Sm", 0.7205, 0.6055, 0.7035], ["O", 0.4858, 0.1193, 0.7356], ["O", 0.1598, 0.2151, 0.8384], ["O", 0.8038, 0.4362, 0.6968], ["O", 0.8382, 0.9514, 0.9174], ["N", 0.7048, 0.822, 0.8557]]}, "definitions": "The barrier for holes is the channel's valence edge less the insulator's, and that for electrons is the insulator's conduction edge less the channel's. By our own rule, the glass's valence edge passes over one filled level for every 20 anions, which in oxides usually puts it 0.2 to 0.7 eV under the highest, and with nitrogen can put it further. Its conduction edge passes over up to as many empty levels that are spread over fewer than ten atoms.", "run_times": ["r²SCAN and HSE06 on the channel's crystal in our DFT code (4 atoms): 11 s on 16 vCPUs (Intel Xeon).", "melt, quench and vibrations of the glass with PET-MAD, 6 runs (109 atoms): 1,698 to 2,359 s each on 4 vCPUs (AMD EPYC).", "r²SCAN relaxation of the glass in our DFT code, 6 runs (109 atoms): 157 to 579 s each on 16 vCPUs (AMD EPYC, Intel Xeon).", "levels of the glass in our DFT code, once with HSE06 and twice with dielectric-dependent PBE0, 6 runs (109 atoms): 177 to 545 s each on 16 vCPUs (AMD EPYC, Intel Xeon).", "melt and quench of the insulator on the channel with PET-MAD, 10 runs (290 atoms): 582 to 1,493 s each on 16 vCPUs (AMD EPYC, Intel Xeon).", "r²SCAN relaxation of the stack in our DFT code, 10 runs (380 atoms): 425 to 920 s each on 16 vCPUs (AMD EPYC, Intel Xeon)."]}